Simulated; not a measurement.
{"formula": "FeIr2Pt", "space_group": "P2/m", "property": "Mössbauer parameters", "of": {"nucleus": "193Ir"}, "method": {"name": "r²SCAN", "program": "dft", "known_error": "These runs use the DFT code's usual PAW data, as the ground state did."}, "notes": ["The hyperfine field rests on the calculated magnetic order, leaves out its orbital and dipolar parts, which can be as large, and isn't given as a value. It has hardly been tested at this nucleus, and may be several times off.", "Spin–orbit coupling is left out, which can move the gradients at and beside Ir and Pt. In our tests it moved some heavy elements' by next to nothing, and Bi's in Bi₂Se₃ by over half.", "The gradients are those of the magnetic state, whose order, uneven filling of the orbitals or slight distortion can give a site a gradient or an asymmetry that the structure's symmetry forbids.", "Where the asymmetry is near 1, the signs and Vzz's axis say little.", "A range runs over a site's atoms, which the magnetic state makes differ.", "The remaining notes are on the crystal's structure and ground state.", "r²SCAN puts the magnetic metals Cr, Fe and Co too low in energy beside many of their compounds, so one that has been made can seem unstable, most of all where that element is among its competing phases.", "r²SCAN can give a metal moments that are too large, or that the real one lacks, and can choose the wrong order."], "caution": "Some of these results are doubtful; see the notes after them.", "structure": {"cell": {"a": 4.7, "b": 2.72, "c": 4.666, "beta": 109.2}, "sites": [["Fe", "1a", 0, 0, 0], ["Ir", "1f", 0, 0.5, 0.5], ["Ir", "1g", 0.5, 0, 0.5], ["Pt", "1e", 0.5, 0.5, 0]], "relaxed_in": "r²SCAN", "starting_structure": "a calculated one from the Alexandria database"}, "values": {"sites": {"Ir1": {"isomer_shift_mm_per_s": 0.18, "quadrupole_splitting_mm_per_s": 0.99, "Vzz_1e21_V_per_m2": 5.63, "asymmetry": 0.94, "Vzz_axis": "at 46° to its shortest bond (to Fe)", "contact_hyperfine_field_T": null}, "Ir2": {"isomer_shift_mm_per_s": 0.06, "quadrupole_splitting_mm_per_s": {"from": -0.99, "to": -0.78}, "Vzz_1e21_V_per_m2": {"from": -5.73, "to": -4.98}, "asymmetry": {"from": 0.29, "to": 0.87}, "contact_hyperfine_field_T": null}}, "mean_isomer_shift_mm_per_s": 0.12}, "ground_state": {"method": "r²SCAN", "program": "dft", "energy_above_hull_meV_per_atom": 51, "magnetic_order": "antiferromagnetic"}, "notes_on_the_results": {"notes": ["The parameters are for atoms at rest. Velocities are for the γ ray of 73 keV. The splitting has the sign of eQVzz, for the ground level's tabulated quadrupole moment Q of +751 mb (Stone, IAEA, INDC(NDS)-0833, 2021). A site's number counts its element's sites in the structure's order.", "At Ir1, a coarser mesh of k-points changes the quadrupole splitting by 0.10 mm/s.", "At Ir1 the calculation gives a contact hyperfine field of size 3.5 T.", "At Ir2, a coarser mesh of k-points changes the quadrupole splitting by 0.18 mm/s.", "At Ir2 the calculation gives a contact hyperfine field of size 0.0 to 6.8 T.", "By Löwdin's projections in the DFT code, Ir1's d orbitals hold 8.01 electrons, and dxy + dx²−y² − (dxz + dyz)/2 − dz² is −0.01, with z along the axis of Vzz; Ir2's d orbitals hold 7.95 electrons, and dxy + dx²−y² − (dxz + dyz)/2 − dz² is +0.01, with z along the axis of Vzz. These counts move charge from anions to cations, so they compare only between sites with like neighbours, and to about 0.03 electron. A positive imbalance makes Vzz more positive, but uneven p orbitals, which aren't counted, often outweigh it.", "The isomer shift is against Ir metal, from the density at the nucleus by a straight line that is fitted to the measured shifts of 7 sites. So few sites make the known error itself unsure, and five of them are complex ions, which we calculated in salts of our own choice.", "The remaining notes are on the crystal's structure and ground state.", "In its magnetic order, a distortion shifts atoms by up to 0.02 Å, which is averaged out in the structure that is given."]}, "run_times": {"this_property": ["r²SCAN single point with electric field gradients (16 atoms, 816 k-points, spin-polarised): 1.9 min on 16 vCPUs (Intel Xeon).", "r²SCAN single point with electric field gradients on a coarser k-mesh as a check (16 atoms, 378 k-points, spin-polarised): 3.4 min on 16 vCPUs (Intel Xeon).", "r²SCAN single point (16 atoms, 864 k-points, spin-polarised): 4.2 min on 16 vCPUs (Intel Xeon).", "Together these used 2.5 vCPU-hours."]}}